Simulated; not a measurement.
{"formula": "Mg3AuGa3Ge2", "space_group": "P-62m", "property": "electric field gradients and quadrupole couplings", "method": {"name": "r²SCAN", "program": "dft", "known_error": "In our tests on 74 crystals, 83 quadrupole couplings of various elements lay typically 10% from the measured ones, and within 25% four times in five, though small ones can be far off."}, "notes": ["The gradients are for atoms at rest. Vzz is the tensor's principal value of largest size. A coupling is the size of eQVzz/h, for the isotope's tabulated quadrupole moment Q (Stone, IAEA, INDC(NDS)-0833, 2021). The gradients are calculated with harder PAW data than usual, which can change the gradients at elements other than Au by about a tenth.", "Spin–orbit coupling is left out, which can move the gradients at and beside Au. In our tests it moved some heavy elements' by next to nothing, and Bi's in Bi₂Se₃ by over half."], "caution": "Some of these results are doubtful; see the notes after them.", "values": {"sites": {"Mg": {"Vzz_1e21_V_per_m2": -0.44, "asymmetry": 0.0, "isotope": "25Mg", "quadrupole_coupling_size_MHz": 2.12, "highest_NQR_line_MHz": 0.637}, "Ga": {"Vzz_1e21_V_per_m2": -2.71, "asymmetry": 0.52, "isotope": "69Ga", "quadrupole_coupling_size_MHz": 11.2, "highest_NQR_line_MHz": 5.84}, "Ge": {"Vzz_1e21_V_per_m2": -6.03, "asymmetry": 0.0, "isotope": "73Ge", "quadrupole_coupling_size_MHz": 28.6, "highest_NQR_line_MHz": 4.76}}}, "structure": {"cell": {"a": 6.798, "c": 4.1}, "sites": [["Mg", "3f", 0.4055, 0, 0], ["Au", "1a", 0, 0, 0], ["Ga", "3g", 0.7471, 0, 0.5], ["Ge", "2d", "1/3", "2/3", 0.5]], "relaxed_in": "r²SCAN", "starting_structure": "a calculated one from the Alexandria database"}, "ground_state": {"method": "r²SCAN", "program": "dft", "energy_above_hull_meV_per_atom": 40, "magnetic_order": "none"}, "notes_on_the_results": {"notes": ["At Au, a coarser mesh of k-points changes the gradient by 15%.", "By Löwdin's projections, Au's d orbitals hold 9.57 electrons, and dxy + dx²−y² − (dxz + dyz)/2 − dz² is +0.07, with z along the axis of Vzz. These counts move charge from anions to cations, so they compare only between sites with like neighbours, and to about 0.03 electron. A positive imbalance makes Vzz more positive, but uneven p orbitals, which aren't counted, often outweigh it.", "At Mg, Ga and Ge, a coarser mesh of k-points may change the gradient by up to a quarter, or by 0.04 × 10²¹ V/m² where it is small."]}, "run_times": {"this_property": ["r²SCAN single point with electric field gradients (9 atoms, 2,880 k-points, 800 eV cutoff): 55 s on 16 vCPUs (AMD EPYC).", "r²SCAN single point with electric field gradients (9 atoms, 1,600 k-points, 800 eV cutoff): 2.3 min on 4 vCPUs (AMD EPYC).", "r²SCAN single point (9 atoms, 768 k-points): 26 s on 4 vCPUs (AMD EPYC).", "Together these used 25 vCPU-minutes."]}}